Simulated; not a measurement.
{"subject": "Segregation of H as an interstitial to the coincidence interface of Si-terminated CoSi2(111) with Si-terminated 3C-SiC(111)", "series": ["Guests as interstitials at the coincidence interface of Si-terminated CoSi2(111) with Si-terminated 3C-SiC(111), in which the guest changes", "H as an interstitial at the interfaces of CoSi2 (fluorite), in which the other material or the faces that meet changes"], "method": "Plane-wave PAW r²SCAN, at a cutoff of 510 eV, with no spin–orbit coupling, zero-point energy or entropy. The periodic cell has 212 sites and one guest for every 1.10 nm² of the interface, 11.3 Å from its images. Its size is fixed, and its second interface, whose atoms are held, is 12.5 Å away across the CoSi2. The learned potential PET-MAD proposed forms at the interface from 66 starts. r²SCAN relaxed 6 of those forms, mostly the likeliest to be lowest. The perfect crystal, in a cell of 96 sites, was searched likewise. Throughout, the perfect crystal included, the guest is an added atom. It may prefer another sort of site, which isn't compared here. A guest beside a vacancy wasn't tried, and a large one may lie lower there. Nor was it tried on the sites of the SiC or inside that, where it may lie lower. Relaxations ran to 0.015 eV/Å, looser than the program's default, on 4 k-points with a Gaussian smearing of 0.25 eV. Each energy is a single point on 25 k-points, at a smearing of 0.15 eV, with a search for lower electronic states, extrapolated to no smearing. In those the program solves a few k-points and interpolates to the rest, which isn't its default, and the search's trials take a coarser mesh. The other cells' meshes are about as dense. The other methods are such single points on r²SCAN's lowest structures, scaled to their own volume of CoSi2: PBEsol (480 eV, lengths × 0.9993) and RPBE (480 eV, lengths × 1.0144). Neighbours are an element's atoms up to 1.25 times as far as its nearest. A segregation energy is a form's energy less that of the guest's lowest form in the perfect crystal, so a negative one means that the interface binds it. Whether the guest would dissolve or precipitate isn't tested.", "known_errors": "In our tests on 6 cases at interfaces, twice the area moved the lowest segregation energy by 0.04 eV on average (8% of the mean size, and at most 0.11 eV), and the change in the work of separation by 0.07 eV on average (8% of the mean size, and at most 0.18 eV). Harder searches on other potentials found a form over 0.05 eV lower, in the bulk or at the interface, in none of 20 random cases, and on the faces in 4 of 20. None of those tests had a compound wire or SiO2. An added guest in a conducting compound has many forms. ", "lab_check": "Too few measurements could be compared to pass or fail our segregation energies at interfaces. Against the only one, a loosely measured enthalpy at Al's interface with Al₂O₃, r²SCAN bound the guest too weakly, by 57% of the measured size.", "clean_interface": {"method": "r²SCAN", "surface_cells_of_wire_and_partner": [9, 13], "angle_between_their_shortest_lattice_vectors_deg": 13.9, "wire_strain_percent": 0, "partner_principal_strains_percent": [1.5, 1.5], "wire_thickness_A": 12.5, "partner_thickness_A": 10.2, "wire_atoms_in_a_full_layer": 27, "wire_atoms_added_at_the_interface": 0, "wires_outer_layers": [{"atoms": 27, "spacing_from_the_partners_first_layer_A": 2.81}], "pairs_across_the_interface": {"Co-C": {"shortest_A": 3.48}, "Co-Si": {"shortest_A": 2.53, "within_2.84_A": {"pairs_per_nm2": 5.4, "mean_A": 2.58}}, "Si-C": {"shortest_A": 2.94}, "Si-Si": {"shortest_A": 2.36, "within_2.66_A": {"pairs_per_nm2": 8.2, "mean_A": 2.46}}}, "a_layer_of_the_wire": "It has 3 planes, over which its values are means. The outermost plane is 2.18 Å from the partner's first layer.", "work_of_separation_J_m2": 2.98, "work_of_parting_one_layer_within_the_wire_J_m2": 3.09, "found_by": "learned potentials' searches over translations and the number of the wire's formula units, with the lowest forms relaxed in r²SCAN. The orientation and termination were chosen, and the interface was kept sharp."}, "in_the_perfect_crystal": [{"form": "interstitial", "r²SCAN": {"nearest_site_of_the_clean_cell_A": 1.56, "guest_to_neighbours_A": {"Co": [1.45], "Si": [1.99, 1.99, 2.0, 2.0]}, "guest_Voronoi_volume_A3": 8.6, "largest_move_of_the_host_A": 0.11, "guest_Bader_charge_e": -0.3}}], "at_the_interface": [{"form": "interstitial, on the plane", "such_places_per_nm2": 0.91, "r²SCAN": {"nearest_site_of_the_clean_cell_A": 1.41, "guest_to_neighbours_A": {"Si": [1.45]}, "guest_Voronoi_volume_A3": 10.9, "largest_move_of_the_host_A": 0.16, "guest_Bader_charge_e": -0.74, "segregation_energy_eV": -1.13}}, {"form": "interstitial, 0.3 Å from the plane", "such_places_per_nm2": 2.72, "r²SCAN": {"nearest_site_of_the_clean_cell_A": 1.59, "guest_to_neighbours_A": {"Co": [1.5], "Si": [1.74, 1.91]}, "guest_Voronoi_volume_A3": 9.5, "largest_move_of_the_host_A": 0.12, "guest_Bader_charge_e": -0.48, "segregation_energy_eV": -0.53}}, {"form": "interstitial, 0.6 Å from the plane", "such_places_per_nm2": 2.72, "r²SCAN": {"nearest_site_of_the_clean_cell_A": 1.43, "guest_to_neighbours_A": {"Co": [1.5], "Si": [1.7]}, "guest_Voronoi_volume_A3": 10.2, "largest_move_of_the_host_A": 0.1, "guest_Bader_charge_e": -0.43, "segregation_energy_eV": -0.46}}, {"form": "interstitial, 0.3 Å from the plane", "such_places_per_nm2": 2.72, "r²SCAN": {"nearest_site_of_the_clean_cell_A": 1.32, "guest_to_neighbours_A": {"Si": [1.61], "Co": [1.63]}, "guest_Voronoi_volume_A3": 10.7, "largest_move_of_the_host_A": 0.3, "guest_Bader_charge_e": -0.59, "segregation_energy_eV": -0.38}}, {"form": "interstitial, 0.2 Å from the plane", "such_places_per_nm2": 2.72, "r²SCAN": {"nearest_site_of_the_clean_cell_A": 1.46, "guest_to_neighbours_A": {"Si": [1.66, 1.7], "Co": [1.81]}, "guest_Voronoi_volume_A3": 10.7, "largest_move_of_the_host_A": 0.25, "guest_Bader_charge_e": -0.72, "segregation_energy_eV": -0.35}}], "lowest_form": {"segregation_energy_eV": {"r²SCAN": -1.13, "PBEsol": -0.82, "RPBE": -1.05}, "agreement": "The methods agree on the sign. In r²SCAN, PBEsol and RPBE the interface binds the guest. They span 0.31 eV, or 27% of the largest."}, "cohesion": {"method": "The cell is parted between its two materials by 13 Å of vacuum, with a dipole correction, and relaxed. The change in the work of separation is the guest's energy on the faces less that in its lowest form at the interface (Rice and Wang's measure), so a positive one strengthens it and a negative one embrittles it. This is ideal brittle parting, with no plasticity, and it matters only as far as the guest gathers there. r²SCAN relaxed 2 of the potential's forms on the faces. The two materials stay joined at the cell's second interface.", "lab_check": "This sort missed its lab check, of the sign of a guest's effect on adhesion. With the guest in the lowest form that counted on either face, r²SCAN (in some cases r²SCAN+rVV10) had the right sign in 12 of 13 cases where it lowers a measured adhesion, and in 6 of 11 where it raises one (3 of 11 before we found values on oxides' faces unsound, and stopped counting them). With the guest kept on the wire's face those were 9 of 13 and 9 of 11. Most of the measurements are loose, and a bare face can be far more reactive than a real one.", "doubts": ["Some of these results are doubtful; see the notes after them."], "with_the_guest_on_the_face_of_the_wire": {"form": "added, 0.8 Å beyond the outermost plane of the face of CoSi2", "r²SCAN": {"guest_to_neighbours_A": {"Co": [1.59], "Si": [1.72]}, "largest_move_of_the_host_A": 0.08, "guest_Bader_charge_e": -0.45, "change_in_work_function_eV": -0.07, "segregation_energy_eV": -1.49}, "change_in_work_of_separation_eV_per_guest": {"r²SCAN": -0.36, "PBEsol": -0.5, "RPBE": -0.27}, "at_this_coverage": {"r²SCAN": {"J_m2": -0.05, "percent_of_the_clean_work": -1.8}}, "agreement": "The methods agree on the sign. In r²SCAN, PBEsol and RPBE it lowers the work of this parting, which isn't the easiest. They span 0.23 eV, or 46% of the largest."}, "with_the_guest_on_the_face_of_the_other_material": {"form": "added, 1.5 Å beyond the outermost plane of the face of SiC", "r²SCAN": {"guest_to_neighbours_A": {"Si": [1.49]}, "largest_move_of_the_host_A": 0.04, "guest_Bader_charge_e": -0.7, "change_in_work_function_eV": -0.01, "segregation_energy_eV": -2.45}, "change_in_work_of_separation_eV_per_guest": {"r²SCAN": -1.32, "PBEsol": -1.42, "RPBE": -1.34}, "at_this_coverage": {"r²SCAN": {"J_m2": -0.19, "percent_of_the_clean_work": -6.4}}, "agreement": "The methods agree on the sign. In r²SCAN, PBEsol and RPBE it lowers the work of separation of the interface. They span 0.10 eV, or 7% of the largest."}, "notes_on_the_results": {"doubts": ["In r²SCAN, PBEsol and RPBE, on the faces, the cell without the guest is magnetic, and the guest can change its moments."]}}, "structure": {"about": "The lowest form at the interface, relaxed in r²SCAN, in Å, from the guest outwards. The interface is normal to z.", "cell": [[11.276, 0.0, 0.0], [-5.638, 9.765, 0.0], [0.0, 0.0, 22.622]], "atoms": "H 0.00 0.00 0.00; Si 0.00 0.00 1.44; Si 0.00 0.00 -2.33; Si -1.84 1.26 -0.98; Si 2.02 0.96 -0.98; Si -0.18 -2.23 -0.98; C 1.27 1.28 1.93; C -1.75 0.45 1.93; C 0.48 -1.74 1.93; Co 0.17 2.20 -1.50; Co -1.99 -0.95 -1.50; Co 1.82 -1.25 -1.49; Si 0.77 2.97 1.17; Si 2.18 -2.16 1.17; Si -2.96 -0.82 1.17; Si -2.18 2.18 1.25; Si 2.98 0.80 1.25; Si -0.79 -2.98 1.25; C -0.94 3.51 1.80; C 3.51 -0.95 1.80; C -2.57 -2.57 1.80; Si 1.29 1.28 3.78; Si -1.76 0.47 3.78; Si 0.46 -1.76 3.78; Si -1.79 3.25 -2.39; Si 3.71 -0.08 -2.38; Si -1.92 -3.18 -2.38; Si 0.04 2.17 -3.85; Si -1.89 -1.06 -3.85; Si 1.86 -1.12 -3.85; Si 0.11 4.33 -1.00; Si -3.80 -2.07 -1.00; Si 3.70 -2.26 -1.00; Si 1.93 3.33 -2.41; Si -3.85 0.01 -2.41; Si 1.92 -3.34 -2.41; Co 0.00 0.00 -4.62; Co 3.75 2.13 -1.77; Co -3.73 2.18 -1.77; Co -0.03 -4.32 -1.77; C -0.47 1.76 4.34; C 1.76 -0.48 4.34; C -1.30 -1.29 4.34; C 2.13 4.21 1.79; C -4.72 -0.26 1.79; C 2.58 -3.96 1.79; C 4.32 2.02 1.84; C -3.91 2.73 1.84; C -0.41 -4.75 1.84; Si -0.89 3.51 3.69; Si 3.49 -0.98 3.69; Si -2.60 -2.53 3.69; Si 5.26 -1.47 1.05; Si -5.22 1.49 1.24; C 2.60 2.52 4.36; C -3.49 0.98 4.36; C 0.89 -3.51 4.36; Si -5.61 1.12 -1.06; Co 5.54 -1.14 -1.43; Si -3.81 4.34 -1.06; Si -1.85 1.09 -5.46; Si 1.87 1.06 -5.47; Si -0.02 -2.16 -5.46; Si -3.75 2.18 -3.99; Si 3.76 2.15 -3.99; Si -0.01 -4.34 -3.99; Co -1.85 3.26 -4.65; Co 3.75 -0.03 -4.65; Co -1.90 -3.24 -4.65; Co 1.89 3.26 -4.69; Co -3.77 0.00 -4.69; Co 1.89 -3.27 -4.69; Co 3.86 -4.41 -1.43; Si 2.15 4.25 3.70; Si -4.76 -0.27 3.70; Si 2.61 -3.99 3.70; Si -3.91 2.74 3.74; Si 4.33 2.01 3.74; Si -0.42 -4.76 3.74; Si 4.28 -4.48 1.05; Si -4.32 4.50 1.24; C 0.42 4.76 4.30; C 3.92 -2.75 4.30; C -4.33 -2.03 4.30; C -2.61 4.01 4.33; C 4.78 0.25 4.33; C -2.17 -4.27 4.33; Si -0.46 1.76 6.22; Si 1.76 -0.48 6.22; Si -1.29 -1.29 6.22; C 5.64 -3.26 1.70; C 0.00 0.00 6.76; Si 5.63 -1.10 -3.85; Si 3.77 -4.35 -3.85; Si 5.64 -3.26 -2.39; Si -5.64 3.25 -2.43; Si 0.00 0.00 -6.96; Si 0.01 4.33 -5.45; Si -3.76 -2.16 -5.45; Si 3.75 -2.18 -5.45; Si 2.58 2.53 6.24; Si -3.49 0.97 6.24; Si 0.90 -3.51 6.24; Si 5.64 -3.26 3.63; C 0.82 3.01 6.83; C -3.02 -0.80 6.83; C 2.20 -2.22 6.83; C -2.20 2.21 6.87; C 3.02 0.80 6.87; C -0.82 -3.02 6.87; C -5.64 3.25 4.34; Si 0.42 4.76 6.20; Si -4.34 -2.02 6.20; Si 3.92 -2.75 6.20; Si -2.60 3.99 6.23; Si 4.76 0.25 6.23; Si -2.16 -4.25 6.23; Si -1.92 3.26 -6.92; Si 3.79 0.03 -6.91; Si -1.87 -3.30 -6.92; Si 1.90 3.16 -6.97; Si -3.69 0.06 -6.97; Si 1.79 -3.23 -6.97; Si -3.75 4.33 -5.47; Si -5.65 1.08 -5.47; Co 5.64 -3.26 -4.65; Co -5.64 3.25 -4.71; Co -1.81 1.18 -7.82; Co 1.93 0.97 -7.82; Co -0.12 -2.16 -7.82; Si -7.38 3.77 1.24; Si 7.38 -3.82 1.05; Si 0.00 0.00 8.61; Si -7.50 4.29 -1.06; C 5.22 -1.51 6.84; C -5.22 1.50 6.85; Co 7.52 -4.23 -1.43; Si 0.15 2.14 -8.59; Si -1.93 -0.94 -8.59; Si 1.78 -1.21 -8.59; Co -0.04 4.30 -7.76; Co 3.75 -2.12 -7.77; Co -3.71 -2.19 -7.77; Si -5.64 3.25 6.23; Si 0.77 2.97 8.73; Si -2.96 -0.83 8.73; Si 2.20 -2.15 8.73; C -4.33 4.49 6.85; C 4.33 -4.50 6.84; Si -2.24 2.17 8.78; Si 3.00 0.85 8.78; Si -0.76 -3.02 8.78; Si 5.64 -3.26 -6.90; Si 7.52 -4.33 -3.85; C 1.18 1.26 9.34; C -1.69 0.38 9.34; C 0.51 -1.66 9.34; Si -5.64 3.25 -6.98; Si -3.73 2.17 -8.61; Si 3.75 2.14 -8.61; Si -0.02 -4.32 -8.61; Co -5.61 1.12 -7.79; Co -3.81 4.34 -7.79; C -1.00 3.49 9.30; C 3.52 -0.89 9.30; C -2.53 -2.61 9.30; Si 3.71 -4.31 -8.23; Si 5.69 -1.07 -8.23; Si -7.51 4.35 -5.47; Si -5.22 1.48 8.73; Si 5.24 -1.49 8.74; Si -1.67 1.34 -10.07; Si 2.00 0.77 -10.07; Si -0.33 -2.12 -10.07; C 2.13 4.19 9.27; C -4.70 -0.26 9.27; C 2.57 -3.94 9.27; C 4.35 2.07 9.41; C -3.97 2.73 9.41; C -0.38 -4.81 9.41; Si -4.32 4.50 8.73; Si 4.30 -4.49 8.74; C 7.37 -3.77 6.84; C -7.36 3.77 6.85; Si 0.26 4.25 -10.04; Si -3.81 -1.91 -10.04; Si 3.55 -2.35 -10.04; Si 0.00 0.00 11.06; Co 0.56 2.13 -11.00; Co -2.12 -0.59 -11.00; Co 1.57 -1.55 -11.00; C 5.64 -3.26 9.38; Si -3.84 4.27 -10.06; Si -5.66 1.18 -10.06; Co -7.50 4.29 -7.79; Si -1.45 3.33 11.13; Si 3.61 -0.41 11.13; Si -2.16 -2.93 11.13; Co 5.39 -1.12 -10.37; Co 3.72 2.07 -11.04; Co -3.66 2.18 -11.04; Co -0.06 -4.26 -11.04; Si 2.08 3.74 11.08; Si -4.28 -0.08 11.08; Si 2.20 -3.67 11.08; Si 7.51 -4.40 -8.23; Co 3.91 -4.54 -10.37; Si -7.38 3.77 8.73; Si 7.37 -3.80 8.74; Si -5.64 3.25 10.96; Si 5.64 -3.26 11.31; Si -7.42 4.30 -10.06; Co 7.61 -4.12 -10.37"}, "run_times": ["relaxations with the learned potential PET-MAD, which propose the guest's sites, 3 runs (96 to 212 atoms): 178 to 470 s each on 16 vCPUs (AMD EPYC, Intel Xeon).", "r²SCAN relaxation, 10 runs (96 to 213 atoms): 70 to 539 s each on 8 vCPUs (AMD EPYC).", "r²SCAN single point, with a search for lower electronic states, in the DFT code, 2 runs (96 to 97 atoms): 477 to 479 s each on 8 vCPUs (AMD EPYC).", "PBEsol stresses of the perfect crystal, for its lattice, in the DFT code (3 atoms): 6 s on 16 vCPUs (AMD EPYC).", "PBEsol single point, with a search for lower electronic states, in the DFT code, 2 runs (96 to 97 atoms): 230 to 275 s each on 8 vCPUs (AMD EPYC).", "RPBE stresses of the perfect crystal, for its lattice, in the DFT code (3 atoms): 6 s on 16 vCPUs (AMD EPYC).", "RPBE single point, with a search for lower electronic states, in the DFT code, 2 runs (96 to 97 atoms): 225 to 246 s each on 8 vCPUs (AMD EPYC).", "r²SCAN single point, with a search for lower electronic states, in the DFT code, 6 runs (212 to 213 atoms): 862 to 1,594 s each on 16 vCPUs (AMD EPYC, Intel Xeon).", "PBEsol single point, with a search for lower electronic states, in the DFT code, 2 runs (212 to 213 atoms): 506 to 533 s each on 16 vCPUs (AMD EPYC).", "RPBE single point, with a search for lower electronic states, in the DFT code, 2 runs (212 to 213 atoms): 469 to 513 s each on 16 vCPUs (AMD EPYC).", "r²SCAN relaxation, 4 runs (212 to 213 atoms): 579 to 798 s each on 16 vCPUs (AMD EPYC).", "r²SCAN single point, with a search for lower electronic states, in the DFT code, 6 runs (212 to 213 atoms): 37 to 103 s each on one H200.", "r²SCAN relaxation, 3 runs (212 to 213 atoms): 20 to 26 s each on one H200.", "PBEsol single point, with a search for lower electronic states, in the DFT code, 3 runs (212 to 213 atoms): 31 to 63 s each on one H200.", "RPBE single point, with a search for lower electronic states, in the DFT code, 3 runs (212 to 213 atoms): 26 to 59 s each on one H200."]}